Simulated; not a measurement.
{"formula": "Pr2Ni7P4", "space_group": "Pmn2_1", "property": "plasma frequency and Fermi velocity", "method": {"name": "r²SCAN", "program": "Our DFT code and BoltzTraP2 26.3.1", "known_error": "In our tests on 28 metals, its plasma frequencies missed the measured ones by 13% in the median and were mostly too high, most of all in the magnets Fe and FeSn, at 1.7 and 2.6 times the measured."}, "notes": ["BoltzTraP2 interpolated the bands from 690 irreducible k-points. The sums over the Fermi surface are at 300 K, without spin–orbit coupling. The plasma frequency is Drude's, unscreened. All electrons are taken to have one mean free path λ, which isn't calculated. Correlations that make electrons heavier are left out.", "The remaining notes are on the crystal's structure and ground state.", "Pr is calculated as trivalent, with its 4f electrons held in the core, so their moment and levels are left out. Its PAW file is pslibrary's, regenerated with an added f projector that was set by agreement with VASP."], "caution": "The crystal's structure or ground state is in some doubt; see the notes after the results.", "structure": {"cell": {"a": 3.723, "b": 9.253, "c": 10.664}, "sites": [["Pr", "2a", 0, 0.0736, 0], ["Pr", "2a", 0, 0.4277, 0.2027], ["Ni", "2a", 0, 0.0689, 0.6941], ["Ni", "2a", 0, 0.0872, 0.3086], ["Ni", "2a", 0, 0.3148, 0.7763], ["Ni", "2a", 0, 0.4116, 0.514], ["Ni", "2a", 0, 0.6583, 0.4366], ["Ni", "2a", 0, 0.729, 0.8902], ["Ni", "2a", 0, 0.7487, 0.1146], ["P", "2a", 0, 0.179, 0.5045], ["P", "2a", 0, 0.4839, 0.9217], ["P", "2a", 0, 0.8298, 0.7039], ["P", "2a", 0, 0.8383, 0.299]], "relaxed_in": "r²SCAN", "starting_structure": "a measured one from the Crystallography Open Database"}, "values": {"plasma_frequency_eV": 1.94, "rms_fermi_velocity_1e5_m_per_s": 1.98, "resistivity_times_mean_free_path_1e-16_ohm_m2": 28.2, "lowest_plasma_frequency_eV": 1.37, "highest_plasma_frequency_eV": 2.36, "resistivity_times_mean_free_path_along_best_axis_1e-16_ohm_m2": 19.1, "resistivity_times_mean_free_path_along_worst_axis_1e-16_ohm_m2": 52.9}, "ground_state": {"method": "r²SCAN", "program": "our DFT code", "energy_above_hull_meV_per_atom": 1, "magnetic_order_without_4f_moments": "none"}, "notes_on_the_results": {"notes": ["The plasma frequency is 2.36 eV along a, 1.96 along c and 1.37 along b, with a root mean square of 1.94. On their own k-mesh, these sums have 0.52 states per eV and atom at the Fermi level.", "The resistivity times λ is 19.1 × 10⁻¹⁶ Ω m² along a, 28.5 along c and 52.9 along b, with a harmonic mean of 28.2.", "The remaining notes are on the crystal's structure and ground state.", "The crystal's relaxation moved far from the starting structure."]}, "run_times": {"this_property": ["Our DFT code, r²SCAN single point with band energies, 8 runs (26 atoms, 126 k-points): from 37 s (bands at 50 k-points) to 2.7 min (bands at 320 k-points) on 16 vCPUs (AMD EPYC), summing to 14 min.", "BoltzTraP2, band interpolation and Boltzmann transport, 4 runs (26 atoms): from 4 s (12 bands, 50 irreducible k-points) to 7 s (13 bands, 690 irreducible k-points) on 4 vCPUs (AMD EPYC), summing to 20 s.", "Together these used 3.7 vCPU-hours."]}}